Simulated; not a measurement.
{"formula": "VFe4Ir", "space_group": "C2/m", "property": "band gap", "method": {"name": "HSE06, without phonons or spin–orbit coupling", "program": "dft", "known_error": "In our tests HSE06 closed several narrow gaps, of up to 0.3 eV, and an optical one of 0.75 eV. A zero can also be false where the real crystal has a lower symmetry."}, "notes": ["The remaining notes are on the crystal's structure and ground state.", "r²SCAN puts the magnetic metals Cr, Fe and Co too low in energy beside many of their compounds, so one that has been made can seem unstable, most of all where that element is among its competing phases.", "r²SCAN can give a metal moments that are too large, or that the real one lacks, and can choose the wrong order."], "values": {"band_gap_eV": 0.0}, "structure": {"cell": {"a": 9.351, "b": 2.948, "c": 5.761, "beta": 107.99}, "sites": [["V", "2a", 0, 0, 0], ["Fe", "4i", 0.3288, 0, 0.6682], ["Fe", "4i", 0.3294, 0, 0.161], ["Ir", "2c", 0, 0, 0.5]], "relaxed_in": "r²SCAN", "starting_structure": "a calculated one from the Alexandria database"}, "ground_state": {"method": "r²SCAN", "program": "dft", "energy_above_hull_meV_per_atom": 32, "band_gap_eV": 0.0, "band_gap_with_spin_orbit_eV": 0.0, "magnetic_order": "ferrimagnetic"}, "notes_on_the_results": {"notes": ["Neither spin has a gap at the Fermi level in HSE06."]}, "run_times": {"this_property": ["HSE06 single point with band energies (6 atoms, 225 k-points, bands at 15 k-points, spin-polarised): 36 s on 16 vCPUs (AMD EPYC).", "HSE06 single point (6 atoms, 225 k-points, spin-polarised): 20 s on 16 vCPUs (AMD EPYC).", "Together these used 15 vCPU-minutes."]}}